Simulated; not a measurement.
{"formula": "Sb2Te3", "space_group": "R-3m", "property": "a dopant's or impurity's charge states, levels and formation energy", "of": {"defect": "Bi on Te's site", "site": ["Te", "6c", 0, 0, 0.2145]}, "series": ["Guests on Te's site in Sb2Te3 (R-3m)", "Bi on Te's site in different crystals"], "results": {"r²SCAN+rVV10": {"method": {"name": "r²SCAN+rVV10 supercell at one k-point, searched from several starting structures in PBEsol, corrected for its size, and set against HSE06's band edges, with the energies of the states that are stable or nearly so from a larger supercell of 95 atoms at four k-points", "program": "VASP 6.6.1 for the supercells and the alignment of the band edges, and our DFT code for the host's permittivities, gap in HSE06 and competing phases, with our own scripts for the search, the relaxations and the size correction", "known_error": "As it's run here, 23 levels of single acceptors were 0.20 eV from measured ones on average, or 48% of their mean depth, and mostly too deep. It gave no value for 1 more, which may be the harder ones. For impurities of all sorts it missed our pass mark in Ge, since it lacked over a fifth of the levels and it often mistook the change from one guest to another: 29 levels were 24% of the gap off on average, and mostly too high. The tests of the method as it's run here weren't blind: the calculation, and our rules for which values count, were refined after results on those cases had been seen, though nothing was fitted to them. With earlier builds and no larger supercell, a blind test missed our pass mark on 15 acceptors, whose depths were 0.20 eV from measured ones on average (75% of the mean depth), and mostly too large. Formation energies were checked only for 8 interstitial 3d metals in Si, and were 0.43 eV (16%) from measured ones on average, and mostly too low.", "formation_energies": "They are VASP's, all shifted by under 0.01 eV, which is our DFT code's difference from it on single points at a charge of −1, each with its own elements. That is because VASP's PAW files here are lighter."}, "values": {"host_band_gap_in_HSE06_eV": 0.43, "stable_charges": [0, -1], "transition_levels": [{"charges": "0/-1", "rests_on": "a hydrogen-like model with r²SCAN's band mass", "above_valence_band_eV": 0.0, "below_conduction_band_eV": 0.43, "kind": "shallow acceptor"}], "formation_energy_with_fermi_level_at_valence_band_top_eV": {"0": 0.55, "-1": 0.55}, "formation_energy_with_fermi_level_in_mid_gap_eV": 0.33, "growth_for_these_energies": {"favours_the_defect": "most", "chemical_potentials_from_elements_at_0_K_eV": {"Bi": -0.34, "Te": -0.22}, "in_equilibrium_with": ["elemental Sb", "solid Bi₂Te₃ from the Materials Project"]}}, "bader_charges": {"method": "Bader's partition of r²SCAN+rVV10's density in our DFT code, on VASP's structures and spins, in units of e. They are usually much smaller than formal charges.", "by_the_cell's_charge": {"−1": {"guest": 0.14, "atom_that_it_replaces": -0.34, "nearest_neighbours": [{"element": "Sb", "count": 3, "mean_charge": 0.38, "in_the_perfect_crystal": 0.59}, {"element": "Te", "count": 3, "mean_charge": -0.4, "in_the_perfect_crystal": -0.34}]}}}, "second_code": {"method": "Our DFT code repeated the stable states in r²SCAN+rVV10 as single points on VASP's structures and spins, with its own PAW files and its own energies of the elements. It then searched each for a lower electronic state, with the spin free and the atoms held. The structures, the band edges, any change in a larger supercell and any hydrogen-like estimate are taken from the first calculation, so those aren't checked.", "formation_energy_from_the_elements_in_mid_gap": {"VASP_eV": 0.21, "dft_eV": 0.21, "difference_as_percent": -1.0}, "search_by_charge": {"−1": "It found no state more than 0.05 eV lower."}}}, "HSE06": {"method": {"name": "HSE06 supercell at one k-point, with the atoms relaxed from where r²SCAN+rVV10 left them after a search in PBEsol, and corrected for its size, with r²SCAN+rVV10's changes of energy in a larger supercell of 95 atoms at four k-points", "program": "Our DFT code, after the semilocal runs in VASP 6.6.1, with our own scripts for the search, the relaxations and the size correction", "known_error": "As it's run here, 22 levels of single acceptors were 0.12 eV from measured ones on average, or 29% of their mean depth. It gave no value for 2 more, which may be the harder ones. For impurities of all sorts it missed our pass mark in Ge, since it lacked over a fifth of the levels and it often mistook the change from one guest to another: 30 levels were 24% of the gap off on average, and mostly too high. The tests of the method as it's run here weren't blind: the calculation, and our rules for which values count, were refined after results on those cases had been seen, though nothing was fitted to them."}, "values": {"host_band_gap_eV": 0.47, "stable_charges": [0, -1], "transition_levels": [{"charges": "0/-1", "rests_on": "a hydrogen-like model with r²SCAN's band mass", "above_valence_band_eV": 0.0, "below_conduction_band_eV": 0.47, "kind": "shallow acceptor"}]}}, "DD-RSH-CAM": {"method": {"name": "DD-RSH-CAM supercell at one k-point, with the atoms relaxed from where r²SCAN+rVV10 left them after a search in PBEsol, and corrected for its size, with r²SCAN+rVV10's changes of energy in a larger supercell of 95 atoms at four k-points", "program": "Our DFT code, after the semilocal runs in VASP 6.6.1, with our own scripts for the search, the relaxations and the size correction", "known_error": "As it's run here, 20 levels of single acceptors were 0.53 eV from measured ones on average, or 122% of their mean depth, and mostly too deep. We count that as a miss. It gave no value for 4 more, which may be the harder ones. For impurities of all sorts it missed our pass mark in Ge, since it lacked over a fifth of the levels and it often mistook the change from one guest to another: 30 levels were 23% of the gap off on average, and mostly too high. The tests of the method as it's run here weren't blind: the calculation, and our rules for which values count, were refined after results on those cases had been seen, though nothing was fitted to them."}, "values": {"host_band_gap_eV": 0.28, "stable_charges": [0, -1], "transition_levels": [{"charges": "0/-1", "rests_on": "a hydrogen-like model with r²SCAN's band mass", "above_valence_band_eV": 0.0, "below_conduction_band_eV": 0.28, "kind": "shallow acceptor"}]}}}, "agreement": "The functionals r²SCAN+rVV10, HSE06 and DD-RSH-CAM agree that this defect can turn negative (an acceptor level), and that it is stable at a charge of 0 and −1. A level counts here however deep it is, and needn't dope the crystal. The one level that can be compared is (0/−1): r²SCAN+rVV10, HSE06 and DD-RSH-CAM make it shallow by the same hydrogen-like model, and differ by under 1% of the gap. These results aren't independent: the hybrids start from r²SCAN+rVV10's structures and spins, or from each other's, and try no other charge, and r²SCAN+rVV10 takes HSE06's band edges.", "formation_energy_from_the_elements_in_mid_gap": {"about": "The guest comes from its element at 0 K, and any atom that it replaces returns to its own, so no compound limits their chemical potentials. The Fermi level is in the middle of HSE06's gap, and each method has its own lowest charge there. The elements have r²SCAN's structures and magnetic orders in each method, but for weak moments and moves worth under 0.05 eV, and any change that r²SCAN found in a larger supercell is added in each. Unless it's noted otherwise, the r²SCAN and rev-vdW-DF2 values are VASP's, shifted by our DFT code's difference from it on single points in r²SCAN. The HSE06 value comes from the same code and supercells as its levels, with no dispersion forces. The rev-vdW-DF2 value comes from single points in VASP on r²SCAN's structures and spins, at each charge within 0.5 eV of the lowest in r²SCAN. HSE06's and rev-vdW-DF2's formation energies haven't been checked against measurements.", "r²SCAN+rVV10": {"program": "VASP, shifted towards our DFT code", "charge": -1, "energy_eV": 0.21}, "HSE06": {"program": "our DFT code", "charge": -1, "energy_eV": 0.17, "by_charge_with_fermi_level_at_valence_band_top_eV": {"−1": 0.41}}, "rev-vdW-DF2": {"program": "VASP, shifted towards our DFT code", "charge": -1, "energy_eV": 0.17}, "agreement": {"on_the_sign": "they agree", "spread_eV": 0.04, "spread_as_percent_of_the_mean_size": 22}}, "explaining_quantities": {"about": "These are for the first supercell, and the charges that came out stable, except those whose energy is only an estimate. Each functional relaxes from the last one's structure, and stops once it's predicted to gain under 8 meV more (16 in r²SCAN, after its first step), so distances may be a few hundredths of an Å off its own minimum, or still the last one's. One k-point can split bonds that should be equal, by as much as 6% for a soft centre in a narrow gap, and so a splitting of that size doesn't show a real distortion. A guest's move off its site may be false too. Orbitals are Kohn–Sham ones at the supercell's one k-point, which misses the band edges, and count from that functional's own valence-band top with no correction for the cell's charge, so they aren't transition levels. The nearest atoms needn't all be bonded.", "host_band_edges_on_r²SCAN+rVV10's_structure_with_the_mean_potentials_aligned": {"r²SCAN+rVV10": {"valence_band_top_eV": 0.0, "conduction_band_bottom_eV": 0.26}, "HSE06": {"valence_band_top_eV": -0.16, "conduction_band_bottom_eV": 0.27}}, "host_static_permittivity_in_r²SCAN_principal_values": [32.1, 232.4, 232.4], "r²SCAN+rVV10": {"moments_and_shares": "within VASP's atomic spheres", "nearest_atoms_of_the_replaced_atom_Å": {"Sb": [2.98, 3.01, 3.02]}, "by_charge": {"-1": {"no_atom_moved_in_this_functional": true, "nearest_atoms_Å": {"Sb": [3.01, 3.06, 3.07], "Te": [3.47, 3.61, 3.63]}, "guest_off_its_site_Å": 0.35, "largest_move_of_a_host_atom_Å": 0.2, "the_cell's_moment_μB": 0, "highest_filled_orbital": {"eV": -0.24, "percent_on_the_guest": 6}, "lowest_empty_orbital": {"eV": 0.37, "percent_on_the_guest": 2}}}}, "HSE06": {"moments_and_shares": "Hirshfeld's and Voronoi's, in our DFT code", "nearest_atoms_of_the_replaced_atom_Å": {"Sb": [2.97, 3.0, 3.0]}, "by_charge": {"-1": {"nearest_atoms_Å": {"Sb": [2.99, 3.03, 3.05], "Te": [3.54, 3.65, 3.69]}, "guest_off_its_site_Å": 0.35, "largest_move_of_a_host_atom_Å": 0.21, "the_cell's_moment_μB": 0, "highest_filled_orbital": {"eV": -0.22, "percent_on_the_guest": 4}, "lowest_empty_orbital": {"eV": 0.63, "percent_on_the_guest": 1}}}}, "DD-RSH-CAM": {"moments_and_shares": "Hirshfeld's and Voronoi's, in our DFT code", "nearest_atoms_of_the_replaced_atom_Å": {"Sb": [2.97, 3.0, 3.01]}, "by_charge": {"-1": {"nearest_atoms_Å": {"Sb": [3.02, 3.06, 3.07], "Te": [3.5, 3.61, 3.64]}, "guest_off_its_site_Å": 0.36, "largest_move_of_a_host_atom_Å": 0.21, "the_cell's_moment_μB": 0, "highest_filled_orbital": {"eV": -0.24, "percent_on_the_guest": 4}, "lowest_empty_orbital": {"eV": 0.46, "percent_on_the_guest": 1}}}}}, "structure": {"host": {"relaxed_in": "r²SCAN+rVV10", "relaxed_by": "our DFT code", "cell": {"a": 4.286, "c": 30.922}, "sites": [["Sb", "6c", 0, 0, 0.3973], ["Te", "3a", 0, 0, 0], ["Te", "6c", 0, 0, 0.2145]], "starting_structure": "a measured one from the Crystallography Open Database"}, "defect_in_r²SCAN+rVV10": {"supercell_vectors_Å": [[10.716, -3.712, 0.0], [-4.286, 2.475, -10.307], [0.0, 14.849, 0.0]], "the_16_nearest_atoms_from_the_guest_by_charge_Å": {"-1": [["Sb", 2.06, -1.15, 1.87], ["Sb", -2.09, -1.14, 1.91], ["Sb", -0.01, 2.43, 1.87], ["Te", -0.02, -2.36, -2.54], ["Te", 2.12, 1.31, -2.61], ["Te", -2.18, 1.33, -2.59], ["Te", -2.12, -3.69, 0.36], ["Te", -4.29, 0.03, 0.33], ["Te", 2.17, -3.71, 0.34], ["Te", 4.31, 0.05, 0.33], ["Te", -2.16, 3.75, 0.32], ["Te", 2.16, 3.76, 0.34], ["Te", 0.01, -2.42, 4.03], ["Te", 2.12, 1.27, 4.0], ["Te", -2.14, 1.27, 4.01], ["Sb", -2.17, -1.18, -4.28]]}}}, "notes": {"on all the methods": ["Charges from +1 to −1 were calculated, in a supercell of 50 atoms whose images lie 11.3 Å apart. There, at one mean-value k-point, away from Γ, VASP relaxed 26 defect structures with PBEsol, and then, with r²SCAN+rVV10, the best at each charge that the defect held. A relaxation stops, often at its first step in the second functional, once it is predicted to gain under 4 meV more in the first or 8 meV in the second (16 after its first step), and that gain is counted. One that runs out of steps may have up to 50 meV left. The size correction (after Kumagai and Oba) uses a static permittivity of 32 to over 200 by axis. Across a direct gap of only 0.29 eV that permittivity may be too large, and so the correction too small. It may also be unconverged. Of the structures in PBEsol, 4 began from random distortions on the reported site, at a charge of −1. Where PBEsol left other forms near the best there, the lowest few were relaxed in r²SCAN+rVV10 too. That stage found no clearly lower state that is counted. Each of two sites of Te had its own search through the charges. The numbers here are for the site Te2, on which the defect costs least in r²SCAN+rVV10, to within 0.05 eV, at a charge of −1.", "Spin–orbit coupling is left out, and could move a level in the 6p shell of Bi by half an eV or more, though hardly one in its 6s shell.", "The levels on the other site are only for information, and are from r²SCAN+rVV10's energies in the first supercell, counted from HSE06's valence-band top. On Te1 it costs 0.54 eV more in mid-gap, and has (0/−1) shallow, under 0.01 eV from the valence-band top by a hydrogen-like model.", "Only the nearest neighbours are listed, so longer bonds may be left out.", "An element's sites are numbered in the order in which the structure lists them.", "Every value leaves out spin–orbit coupling, which in r²SCAN+rVV10 narrows the host's gap by 0.16 eV (59%).", "The host was relaxed with its symmetry kept. On a coarser k-mesh that both codes took, VASP's gap with the supercell's PAW files differs from our DFT code's in HSE06 by −0.080 eV (−18.4%), and in DD-RSH-CAM by −0.078 eV (−27.9%). The conduction-band bottom is set by our DFT code's gap, so depths below it from VASP's cells would change by as much against VASP's own.", "DD-RSH-CAM's share of exact exchange comes from the electronic permittivity in r²SCAN, and wasn't made self-consistent. Fitted to the screening in the random-phase approximation on r²SCAN's bands, its inverse range is 1.18 Å⁻¹.", "Spin–orbit coupling closes the host's gap in r²SCAN, or nearly does, and may invert its bands, so that gap's change may understate how far the edges move.", "The search can still miss a lower structure. In 91 settled defects of a random sample, twelve further random starting structures at each charge that they held lowered the least energy at some Fermi level by over 0.1 eV in 11, in r²SCAN's first supercell. The median of those falls was 0.4 eV (17% of the gap), and the largest 1.9 eV. Counting unstable charges too, 27 of 424 states fell by over 0.1 eV. This record's values include no such further random structures.", "To scale any error here, 0.1 eV is 23% of this crystal's gap in HSE06. The tests and other runs of ours that the methods' notes cite mostly used earlier builds of the programs."], "on r²SCAN+rVV10": ["Aligned by the mean electrostatic potential, HSE06's valence-band top lies 0.16 eV below r²SCAN+rVV10's, and its conduction-band bottom 0.02 eV above r²SCAN+rVV10's, whose gap is 0.26 eV with the supercell's settings. Unless it is said below, a deep level stays put while those edges move, so its depth changes by that edge's shift.", "With r²SCAN+rVV10, VASP also relaxed the states that are stable or nearly so in a larger supercell, of 95 atoms whose images lie 14.9 Å apart, and corrected them likewise. That changed their energies by +0.04 eV at −1. In that cell they and the perfect crystal were last relaxed with four k-points in place of one, which by itself changed their energies by up to 0.01 eV. The results include those changes, while the structures are the first cell's. Any other charge takes the change of the nearest one that was repeated. Counting from the valence-band top, the first cell alone gave (0/−1) shallow, under 0.01 eV from the valence-band top by a hydrogen-like model.", "The level (0/−1) is shallow: no deeper state of its hole was found by a search that began in PBEsol, and a hydrogen-like model with a calculated band mass of 0.13 free-electron masses binds it by under 0.01 eV.", "At a charge of −1, it has 3 Sb at 3.01 to 3.07 Å and 3 Te at 3.47 to 3.63 Å, where Te had 3 Sb at 3.00 Å, and lies 0.3 Å off the site.", "The chemical potentials rest on energies at 0 K in r²SCAN+rVV10, by our DFT code, of the elements, the host and any competing phases, each relaxed within its symmetry and searched for lower magnetic states in small cells. Those phases were picked from lists of known and predicted crystals by earlier calculations and learned potentials' estimates, so one may have been missed. Unmeasured cells that seem to be only the host with a little of the guest weren't counted."], "on HSE06": ["Our DFT code then relaxed the perfect cell and two of the defect's structures in HSE06, on the same lattice but without dispersion forces. The perfect cell's atoms moved by up to 0.03 Å, which gained 0.04 eV, and the defect's structures were given the same moves beforehand. The valence-band top and the gap of 0.47 eV are HSE06's by our DFT code for the crystal's own cell, whose atoms were relaxed likewise, but on a k-mesh and with its symmetry kept. That widened the gap by 0.04 eV.", "At each structure's end our DFT code searched for a lower electronic state, with the net spin free. The atoms were held in that search, so it can miss a state that is lower only once they have moved. For the states that count it found none more than 0.03 eV lower.", "With r²SCAN+rVV10, VASP also relaxed the states that are stable or nearly so in a larger supercell, of 95 atoms whose images lie 14.9 Å apart, and corrected them likewise. That changed their energies by +0.04 eV at −1. In that cell they and the perfect crystal were last relaxed with four k-points in place of one, which by itself changed their energies by up to 0.01 eV. HSE06 wasn't run in that cell, and its energies at those charges are given the same changes. Any other charge takes the change of the nearest one that was repeated.", "As the Fermi level rises through the gap, the defect's charge goes from 0 to −1. (0/−1) is shallow: no deeper state of its hole was found, and a hydrogen-like model with a calculated band mass of 0.13 free-electron masses binds it by under 0.01 eV. No positive state was found to be stable in the gap.", "Counting from the valence-band top, the study from r²SCAN+rVV10's energies, in HSE06's gap of 0.43 eV on r²SCAN's structure, has (0/−1) shallow, under 0.01 eV from the valence-band top by a hydrogen-like model.", "At a charge of −1, it has 3 Sb at 2.99 to 3.05 Å and 1 Te at 3.54 Å, where Te had 3 Sb at 2.99 Å, and lies 0.3 Å off the site.", "The defect's own relaxation in HSE06 gained 0.02 eV at 0 and 0.01 eV at −1.", "A shallow level's depth isn't the hybrid's own, since the model takes the mass and permittivity that the study in r²SCAN used."], "on DD-RSH-CAM": ["Our DFT code then relaxed the perfect cell and two of the defect's structures in DD-RSH-CAM, on the same lattice but without dispersion forces. The perfect cell's atoms moved by up to 0.01 Å, which gained 0.00 eV, and the defect's structures were given the same moves beforehand. The valence-band top and the gap of 0.28 eV are DD-RSH-CAM's by our DFT code for the crystal's own cell, whose atoms were relaxed likewise, but on a k-mesh and with its symmetry kept. That hardly changed the gap. DD-RSH-CAM's share of exact exchange falls from 100% at short range to 3% at long range, which is the inverse of the crystal's electronic permittivity, and is half way between at 0.4 Å.", "At each structure's end our DFT code searched for a lower electronic state, with the net spin free. The atoms were held in that search, so it can miss a state that is lower only once they have moved. For the states that count it found none more than 0.03 eV lower.", "With r²SCAN+rVV10, VASP also relaxed the states that are stable or nearly so in a larger supercell, of 95 atoms whose images lie 14.9 Å apart, and corrected them likewise. That changed their energies by +0.04 eV at −1. In that cell they and the perfect crystal were last relaxed with four k-points in place of one, which by itself changed their energies by up to 0.01 eV. DD-RSH-CAM wasn't run in that cell, and its energies at those charges are given the same changes. Any other charge takes the change of the nearest one that was repeated.", "As the Fermi level rises through the gap, the defect's charge goes from 0 to −1. (0/−1) is shallow: no deeper state of its hole was found, and a hydrogen-like model with a calculated band mass of 0.13 free-electron masses binds it by under 0.01 eV. No positive state was found to be stable in the gap.", "Counting from the valence-band top, the study from r²SCAN+rVV10's energies, in HSE06's gap of 0.4 eV, has (0/−1) shallow, under 0.01 eV from the valence-band top by a hydrogen-like model.", "At a charge of −1, it has 3 Sb at 3.02 to 3.07 Å and 3 Te at 3.50 to 3.64 Å, where Te had 3 Sb at 2.99 Å, and lies 0.4 Å off the site.", "In DD-RSH-CAM some of the charge is in a band at a charge of 0, so that state is left out.", "The defect's own relaxation in DD-RSH-CAM gained 0.01 eV at −1.", "These further numbers aren't settled. A state at a charge of 0 isn't counted, since some of the charge is in a band. If it is counted, then by DD-RSH-CAM's own states, at 0 and −1, (0/−1) lies 0.16 eV inside the valence band. The energy of so spread a hole depends on the cell. At its one k-point, the perfect crystal's highest filled level lies 0.30 eV below the valence-band top, and the hole gains up to 0.05 eV by exchange with itself.", "A shallow level's depth isn't the hybrid's own, since the model takes the mass and permittivity that the study in r²SCAN used."]}, "run_times": ["HSE06 single point, with a search for lower states, in our DFT code (50 atoms): 193 s on 8 vCPUs (AMD EPYC).", "HSE06 relaxation, with a search for lower states, in our DFT code, 3 runs (50 atoms): 161 to 450 s each on 8 vCPUs (AMD EPYC).", "HSE06 band edges of the host in our DFT code (5 atoms): 8 s on 16 vCPUs (AMD EPYC).", "HSE06 relaxation of the host's own cell in our DFT code (5 atoms): 22 s on 8 vCPUs (Intel Xeon).", "HSE06 band edges of the host in our DFT code (5 atoms): 18 s on 8 vCPUs (Intel Xeon).", "DD-RSH-CAM single point, with a search for lower states, in our DFT code (50 atoms): 222 s on 8 vCPUs (AMD EPYC).", "DD-RSH-CAM relaxation, with a search for lower states, in our DFT code, 3 runs (50 atoms): 157 to 840 s each on 8 vCPUs (AMD EPYC, Intel Xeon).", "DD-RSH-CAM band edges of the host in our DFT code (5 atoms): 7 s on 16 vCPUs (AMD EPYC).", "DD-RSH-CAM relaxation of the host's own cell in our DFT code (5 atoms): 43 s on 8 vCPUs (Intel Xeon).", "DD-RSH-CAM band edges of the host in our DFT code (5 atoms): 16 s on 8 vCPUs (AMD EPYC).", "HSE06 single point of a reference in our DFT code, 2 runs (2 to 3 atoms): 16 to 22 s each on 8 vCPUs (AMD EPYC).", "r²SCAN+rVV10 single point, with a search for lower states, in our DFT code, 2 runs (50 atoms): 46 to 90 s each on 8 vCPUs (AMD EPYC, Intel Xeon).", "r²SCAN+rVV10 single point of a reference in our DFT code, 2 runs (2 to 3 atoms): 5 to 6 s each on 8 vCPUs (AMD EPYC, Intel Xeon)."]}